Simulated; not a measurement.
{"formula": "Ba2YTaO6", "space_group": "Fm-3m", "property": "quasiparticle band gap", "method": {"name": "G₀W₀ from r²SCAN, without phonons or spin–orbit coupling, but for the values that name the coupling", "program": "dft", "known_error": "In our tests on 47 oxides of early transition metals, G₀W₀ from r²SCAN was nearly always too wide: by 0.3 eV on average against ten band gaps, and by 1.2 against 37 edges of absorption. With Ti, V or Cr that is probably partly because our basis is incomplete."}, "notes": ["For the gap with spin–orbit coupling, each band edge is moved as the coupling moves it in r²SCAN.", "Excitons absorb light below this gap: by some tens of meV in a covalent semiconductor, by up to several tenths of an eV in an oxide, and by 1 to 4 eV where molecular ions or separate groups, such as NO₂⁻ or VO₄³⁻, hold them.", "The DFT code gives the quasiparticle levels, and our own scripts extrapolate them in plane waves and k-points and interpolate them onto a denser mesh of k-points.", "Coordinates of k are in the reciprocal axes of the conventional cell."], "caution": "Some of these results are doubtful; see the notes after them.", "structure": {"cell": {"a": 8.458}, "sites": [["Ba", "8c", 0.25, 0.25, 0.25], ["Y", "4a", 0, 0, 0], ["Ta", "4b", 0.5, 0.5, 0.5], ["O", "24e", 0.2643, 0, 0]], "relaxed_in": "r²SCAN", "starting_structure": "a calculated one from the Materials Project"}, "values": {"band_gap_eV": 5.53, "gap_type": "direct, or nearly so", "valence_top_at": "Γ", "conduction_bottom_at": "Γ", "least_direct_gap_eV": 5.53, "numerical_error_eV": 0.09, "quasiparticle_weight_at_valence_top": 0.76, "quasiparticle_weight_at_conduction_bottom": 0.83, "gap_between_the_same_states_in_r²SCAN_eV": 4.0, "gap_between_the_same_states_with_bare_exchange_eV": 13.8, "band_gap_with_spin_orbit_eV": 5.45, "least_direct_gap_with_spin_orbit_eV": 5.45}, "measured": ["Measured: band gap 4.6 eV (powder, diffuse reflectance)."], "ground_state": {"method": "r²SCAN", "program": "dft", "energy_above_hull_meV_per_atom": 0, "band_gap_eV": 4.0, "band_gap_with_spin_orbit_eV": 3.93, "magnetic_order": "none"}, "notes_on_the_results": {"notes": ["Those differ slightly, which adds to the error of any difference between the runs, and can by itself fail a check.", "Other k-points, in another valley or along a flat band, lie so near an edge in energy that whether the gap is direct is too close to tell. Taken at face value, the valence band is 0.03 eV lower at a point near k = (0.5, 0, 0) than at Γ.", "On 64 k-points, with the screening and the empty bands cut off at 100 eV, G₀W₀'s gap is an unconverged 5.11 eV. Extrapolating the mesh, from 16 and 64 points, changes that by +0.01 eV. Extrapolating the basis, by runs with harder PAW files and cutoffs of up to 260 eV on a coarser mesh, and by a remainder that is fitted to higher cutoffs in small cells, changes it by +0.42 eV. The numerical error is about ±0.09 eV, mostly from the basis."]}, "run_times": {"this_property": ["G₀W₀@r²SCAN quasiparticle energies with their ground state, 3 runs (10 atoms, 384 bands, 100 eV screening cutoff): from 7 s (4 k-points) to 30 s (4×4×4 k-mesh) on 4 vCPUs (AMD EPYC), summing to 47 s.", "G₀W₀@r²SCAN quasiparticle energies with their ground state, 3 runs (10 atoms, 4 k-points): from 36 s (417 bands, 105 eV screening cutoff) to 5.0 min (1,487 bands, 260 eV screening cutoff) on 4 vCPUs (AMD EPYC), summing to 7.0 min.", "r²SCAN single point with band energies (10 atoms, 4×4×4 k-mesh, bands at 4 k-points): 5 s on 4 vCPUs (AMD EPYC).", "r²SCAN+SOC single point with band energies (10 atoms, 4×4×4 k-mesh, with a search for the band edges over many further k-points): 8 s on 16 vCPUs (AMD EPYC).", "Together these used 33 vCPU-minutes."]}}